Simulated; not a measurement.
{"formula": "Ru2MnSi", "space_group": "P4/mmm", "property": "Mössbauer parameters", "of": {"nucleus": "99Ru"}, "method": {"name": "r²SCAN", "program": "dft", "known_error": "In our tests its isomer shifts missed 11 measured ones by 0.06 mm/s on average, of a range of 1.9."}, "notes": ["The parameters are for atoms at rest. Velocities are for the γ ray of 89.4 keV. The coupling is eQVzz, for the excited level's tabulated quadrupole moment Q of +231 mb (Stone, IAEA, INDC(NDS)-0833, 2021).", "The hyperfine field rests on the calculated magnetic order, leaves out its orbital and dipolar parts, which can be as large, and isn't given as a value. In our tests on two oxides, with parallel spins, it was 0.9 and 2.9 times the measured one.", "The isomer shift is against Ru metal, from the density at the nucleus by a straight line that is fitted to the measured shifts of 11 sites. Four of those are complex ions, which we calculated in salts of our own choice. We haven't compared this nucleus's calculated couplings with measured ones.", "The gradients are those of the magnetic state, whose order, uneven filling of the orbitals or slight distortion can give a site a gradient or an asymmetry that the structure's symmetry forbids.", "The remaining notes are on the crystal's structure and ground state.", "r²SCAN can give a metal moments that are too large, or that the real one lacks, and can choose the wrong order."], "structure": {"cell": {"a": 4.147, "c": 2.957}, "sites": [["Ru", "2e", 0, 0.5, 0.5], ["Mn", "1a", 0, 0, 0], ["Si", "1c", 0.5, 0.5, 0]], "relaxed_in": "r²SCAN", "starting_structure": "a calculated one from the Open Quantum Materials Database"}, "values": {"sites": {"Ru": {"isomer_shift_mm_per_s": -0.32, "quadrupole_coupling_mm_per_s": -0.13, "Vzz_1e21_V_per_m2": -1.62, "asymmetry": 0.03, "Vzz_axis": "at right angles to c", "contact_hyperfine_field_T": null}}}, "ground_state": {"method": "r²SCAN", "program": "dft", "energy_above_hull_meV_per_atom": 43, "magnetic_order": "ferromagnetic"}, "notes_on_the_results": {"notes": ["At Ru the calculation gives a contact hyperfine field of −16.9 T, counted as positive along the crystal's net spin moment.", "By Löwdin's projections, Ru's d orbitals hold 7.52 electrons, and dxy + dx²−y² − (dxz + dyz)/2 − dz² is −0.05, with z along the axis of Vzz. These counts move charge from anions to cations, so they compare only between sites with like neighbours, and to about 0.03 electron. A positive imbalance makes Vzz more positive, but uneven p orbitals, which aren't counted, often outweigh it.", "The remaining notes are on the crystal's structure and ground state.", "The crystal lies 43 meV per atom above another structure of this formula, one from the Materials Project in space group Fm-3m."]}, "run_times": {"this_property": ["r²SCAN single point with electric field gradients, 2 runs (4 atoms, spin-polarised): 28 s (7,448 k-points) and 48 s (18,772 k-points) on 16 vCPUs.", "r²SCAN single point (4 atoms, 4,096 k-points, spin-polarised): 97 s on 4 vCPUs (Intel Xeon).", "Together these used 27 vCPU-minutes."]}}